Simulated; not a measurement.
{"formula": "ZrMn6Ge6", "space_group": "P6/mmm", "property": "orbital make-up of the electronic states", "method": {"name": "r²SCAN, with Löwdin's projections of the states", "program": "our DFT code", "known_error": "In our tests on 61 crystals, our DFT code and VASP agreed within 0.05 eV on a centre and 1 point on a share nine times in ten, but another choice of orbitals often changes a share by 10 to 60% of itself, and typically moves a centre by 0.1 eV, or by 0.3 for an early metal's d and 0.7 for a metal's p."}, "notes": ["Our DFT code projects the states on free atoms' orbitals, made orthogonal by Löwdin's method, and our own script averages over energy, so counts and shares are approximate.", "A shell's centre is the mean energy of the middle 80% of its filled states, over all its element's atoms, and its marks are the means around their 10% and 90% points. Its count includes its share of the bonds, so a formally empty shell has one too.", "Energies are from the Fermi level, and states are counted down to −12 eV, or −17 for Zr 4d, Ge 4s and Ge 4p. A shell may have gaps between its marks, so its centre is a mean and needn't be a level. Weight in a distant band can pull a mark far out, and the centre too.", "Densities of states are of both spins, and are converged to about 5%, except beside narrow peaks and in dips. Those at the Fermi level are averaged over about 0.1 eV, so beside a steep edge they take in its tail.", "The rest of the states lies in shells that aren't named, such as most elements' outer s, or in no orbital, as between the atoms. Most metals' empty p shells aren't projected on, so their neighbours' counts and shares take in part of that weight.", "The remaining notes are on the crystal's structure and ground state.", "r²SCAN can give a metal moments that are too large, or that the real one lacks, and can choose the wrong order."], "values": {"filled_shells": {"Zr 4d": {"electrons_per_atom": 3.2, "centre_eV": -2.69, "lower_mark_eV": -7.5, "upper_mark_eV": -0.7}, "Mn 3d": {"electrons_per_atom": 5.9, "centre_eV": -2.27, "lower_mark_eV": -4.6, "upper_mark_eV": -0.9}, "Ge 4s": {"electrons_per_atom": 1.4, "centre_eV": -9.2, "lower_mark_eV": -11.7, "upper_mark_eV": -4.4}, "Ge 4p": {"electrons_per_atom": 2.9, "centre_eV": -3.84, "lower_mark_eV": -7.8, "upper_mark_eV": -1.3}}, "states_at_the_fermi_level_per_eV_per_atom": 0.27, "mean_states_per_eV_per_atom_in_ranges_from_the_fermi_level": {"−1.5 to 0 eV": 0.81, "−0.3 to 0 eV": 0.23, "0 to 0.3 eV": 0.4, "0 to 1.5 eV": 0.53}, "shares_at_the_fermi_level_percent": {"Mn 3d": 60, "Ge 4p": 19, "Zr 4d": 13, "Ge 4s": 3, "the rest": 5}, "states_at_the_fermi_level_per_eV_per_atom_of_its_element": {"Zr 4d": 0.46, "Mn 3d": 0.35, "Ge 4s": 0.018, "Ge 4p": 0.12}}, "structure": {"cell": {"a": 5.104, "c": 8.147}, "sites": [["Zr", "1a", 0, 0, 0], ["Mn", "6i", 0.5, 0, 0.2499], ["Ge", "2c", "1/3", "2/3", 0], ["Ge", "2d", "1/3", "2/3", 0.5], ["Ge", "2e", 0, 0, 0.3393]], "relaxed_in": "r²SCAN", "starting_structure": "a measured one from the Crystallography Open Database"}, "ground_state": {"method": "r²SCAN", "program": "our DFT code", "energy_above_hull_meV_per_atom": 4, "magnetic_order": "antiferromagnetic"}, "notes_on_the_results": {"notes": ["Within 1.5 eV of the Fermi level the density of states, per eV and atom and averaged over about 0.1 eV, is highest (1.53) at −1.25 eV. Within 1.5 eV of the Fermi level it is lowest (0.23) at −0.10 eV."]}, "run_times": {"this_property": ["Our DFT code, r²SCAN single point with density of states (26 atoms, 192 k-points, 900-point k-mesh for the density of states, spin-polarised): 56 s on 16 vCPUs (AMD EPYC)."]}}